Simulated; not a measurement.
{"formula": "C9H14Cl3HgN", "space_group": "Ama2", "property": "band gap", "method": {"name": "HSE06, without phonons or spin–orbit coupling, but for the values that name the coupling", "program": "dft", "known_error": "In our tests on ten ionic halides to which it gave 4 to 6 eV, HSE06 was 1.1 to 2.6 eV narrower than the measured band gap."}, "notes": ["The change that spin–orbit coupling makes to the gap is from HSE06 made self-consistent with it.", "Coordinates of k are in the reciprocal axes of the conventional cell."], "values": {"band_gap_eV": 4.39, "gap_type": "indirect", "valence_top_at": "zone-boundary point k = (0, 1, 0)", "conduction_bottom_at": "Γ", "least_direct_gap_eV": 4.45, "least_direct_gap_at": "Γ", "band_gap_with_spin_orbit_eV": 4.4, "least_direct_gap_with_spin_orbit_eV": 4.46}, "structure": {"cell": {"a": 7.204, "b": 14.358, "c": 12.369}, "sites": [["N", "4b", 0.25, 0.1924, -0.0015], ["H", "4b", 0.25, 0.006, -0.001], ["H", "4b", 0.25, 0.1367, 0.3692], ["H", "4b", 0.25, 0.2432, 0.2133], ["H", "4b", 0.25, 0.3322, 0.9508], ["H", "4b", 0.25, 0.4017, 0.6563], ["H", "4b", 0.25, 0.4672, 0.8422], ["H", "8c", 0.0412, 0.3126, 0.4817], ["H", "8c", 0.0812, 0.1003, 0.9067], ["H", "8c", 0.0836, 0.2176, 0.8609], ["H", "8c", 0.1253, 0.3101, 0.072], ["Hg", "4b", 0.25, 0.0557, 0.6564], ["C", "4b", 0.25, 0.0128, 0.2726], ["C", "4b", 0.25, 0.0354, 0.0798], ["C", "4b", 0.25, 0.1085, 0.2878], ["C", "4b", 0.25, 0.1311, 0.0963], ["C", "4b", 0.25, 0.1688, 0.1996], ["C", "4b", 0.25, 0.2937, 0.0264], ["C", "4b", 0.25, 0.4764, 0.6686], ["C", "8c", 0.0799, 0.1727, 0.9319], ["Cl", "4a", 0, 0, 0.5167], ["Cl", "4b", 0.25, 0.2238, 0.6495], ["Cl", "4b", 0.25, 0.4323, 0.2902]], "relaxed_in": "r²SCAN+rVV10", "starting_structure": "a measured one from the Crystallography Open Database"}, "ground_state": {"method": "r²SCAN+rVV10", "program": "dft", "energy_above_hull_meV_per_atom": 135, "band_gap_eV": 3.55, "band_gap_with_spin_orbit_eV": 3.55, "magnetic_order": "none"}, "notes_on_the_results": {"notes": ["The remaining notes are on the crystal's structure and ground state.", "Its volume ends 5% smaller than in the measured structure from which it began. The calculation leaves out thermal and zero-point expansion."]}, "run_times": {"this_property": ["HSE06 single point with band energies (56 atoms, 8 k-points, bands at 2 k-points): 50 s on 16 vCPUs (AMD EPYC).", "HSE06 single point (56 atoms, 8 k-points): 33 s on 16 vCPUs (AMD EPYC).", "HSE06+SOC single point (56 atoms, 8 k-points): 3.6 min on 16 vCPUs (AMD EPYC).", "Together these used 79 vCPU-minutes."]}}